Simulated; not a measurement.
{"step": "Ta(CH3)3Cl2* → Ta(CH2)(CH3)2Cl2* + H*", "covered_by": "Ta*, 25 in the cell, or 17.9 a nm²", "face": "Al₃Ta(110)", "about": "Part of a network of reactions for the thermal atomic layer deposition of Al3Ta on itself. The slab was cut from the crystal at rev-vdW-DF2's lattice (a = 3.846, c = 8.550 Å), and is 8.1 Å thick, with its lowest 57% of atoms held and Al outermost. In rev-vdW-DF2 it had the lowest surface energy of 23 endings of 9 low-index faces that aren't polar, each in its smallest cell, at chemical potentials midway between those of the film's equilibria with its two neighbouring solids. In rev-vdW-DF2's tests of this slab with Cl, CO and an adatom, a finer k-mesh than the energies' moved an energy of adsorption by up to 0.01 eV (0.7%), a wider cell (where the site was the same) by 0.01 eV (0.6%), and more held layers by 0.04 eV (2.3%), where the percentages are of those energies' mean size.", "method": "Plane-wave PAW DFT in our DFT code. rev-vdW-DF2 made the structures and vibrations, from starts that learned potentials proposed, and r²SCAN+rVV10, optB88-vdW and RPBE are single points on those structures. optB88-vdW is close kin to rev-vdW-DF2, so their agreement shows little. RPBE has no dispersion, so it binds large fragments too weakly, to the slab and to each other. A star marks what is adsorbed. Energies are electronic, with no zero-point energy unless they say so. PET-MAD ran with D3 dispersion. The slab is Al66Ta18, with its lowest 48 atoms held, in a cell of 1.40 nm² by 30 Å, with a dipole correction. Its k-mesh is 2×2 shifted for structures and 3×3 for energies, which are extrapolated from a Gaussian smearing of 0.2 eV. Each energy had a search for lower electronic states. rev-vdW-DF2's also tested for a magnet, and the other methods have spin only where it found one. In a bond or a structure the slab's atoms are marked (s) and the layer's (l), and z is from the slab's highest atom under the layer alone. Atoms count as bonded within 1.22 times the sum of their covalent radii plus 0.1 Å, and hollows of different stacking aren't told apart. Wavenumbers are with the slab held still, so by the reduced mass the stretch of a bond to one of its atoms is too low, by up to about half where that atom is much the lighter. The layer is held still too, so the stretch of a heavy atom's bond to one of its light atoms can be several times too low. The layer serves as the surface. Its atoms stay near their places in the lowest arrangement found in which all touch the slab, and none of the slab's moves by over about 1.8 Å. Each energy is taken against that layer alone. Whatever the equation names is added to the whole layer. Whether such a layer would form, or last at a process's temperature, isn't tested here. Each reactant and product is at its lowest found, in a cell of its own with the whole layer.", "the_layer_alone_in_rev-vdW-DF2": {"copies_by_their_bonds": {"Ta to 1 Al": 11, "Ta to 4 Al and 1 Ta": 6, "Ta to 5 Al": 6, "Ta to 2 Al": 2}, "contacts_of_bonding_length_between_copies": {"Ta–Ta": 77}, "it_rebuilds_the_face": "It moves atoms of the slab by up to about 1.1 Å."}, "search": "The learned potential PET-MAD began 18 scans and 40 guesses with the bonds half made, and refined the lowest. DFT tried 3 of its lowest paths, and a lower one may exist. Moves between sites are taken to be faster than the step.", "known_errors": ["Against 15 barriers of small molecules on Ru, Rh, Ir and NiAl, derived from measurements (three are those of functionals that match molecular beams, one of them RPBE), the mean absolute error was 0.41 eV (46% of the mean size) in rev-vdW-DF2, 0.50 (55%) in r²SCAN+rVV10, 0.35 (39%) in optB88-vdW and 0.16 (18%) in RPBE. On average rev-vdW-DF2 put the 7 from the gas 0.56 eV (77%) too low, the 5 splittings on the surface 0.29 eV (31%) too low and the 3 recombinations 0.28 eV (22%) too high. In rev-vdW-DF2, 29 differences between them of over 0.2 eV (0.87 on average) were 58% off, and 86% had the right sign. So rev-vdW-DF2 missed our pass mark (0.2 eV and 25%, with differences under 50% off and 85% right in sign). RPBE met it. Trends between faces are barely tested. No measured case had a halogen, a precursor or a large ligand, or was on Mo or a silicide.", "In all 26 whole reactions that were checked against tabulated enthalpies (of metal halides, carbonyls and RuO₄), all four methods put the way from the gaseous precursor to the film too far uphill, by a mean 1.6 to 1.9 eV a molecule (47% to 57% of the mean size). Their spread doesn't show this error, and how it's shared among the steps is unknown.", "That check is of clean faces. Among spectators only two values were checked, water's binding among O on Ru and CO's barrier to burning among O on Rh (with 0.44 of a layer, against the measured 0.5), and the mean absolute error was 0.18 eV (20% of the mean size) in rev-vdW-DF2, 0.33 (37%) in r²SCAN+rVV10, 0.18 (21%) in optB88-vdW and 0.27 (30%) in RPBE. These are too few for a pass.", "A lower arrangement may exist. A fragment that is no step's reactant has seldom had such a start.", "Of 161 random states and tops on covered faces, a search twice as long from another seed found one lower by over 0.1 eV for 29 (18%), by 1.12 eV at most, and only a higher one for 25. It found one for 1 of the 2 that had none.", "In 14 random cases with no spin in the narrower cells, VASP's r²SCAN+rVV10 gave the saddles' heights over their two ends within 0.008 eV of this program's on average (1.0% of their mean size), and 0.04 eV at worst."], "outcome": "The top is a saddle that was converged on DFT's forces, with a negative curvature along its mode. DFT relaxations from its two sides gave the structures before and after it. Those could stop at 0.05 eV/Å, so either may be a shelf and no true minimum.", "top_above_the_reactants_eV": {"covered": {"rev-vdW-DF2": 0.26, "r²SCAN+rVV10": 0.26, "optB88-vdW": 0.28, "RPBE": 0.24, "range": "0.04 eV, 15% of their mean size (0.02 eV without RPBE)"}, "clean": {"r²SCAN+rVV10": 0.67, "optB88-vdW": 0.69, "RPBE": 1.32}}, "top_above_the_free_molecule_eV": {"covered": {"rev-vdW-DF2": -5.25, "r²SCAN+rVV10": -6.04, "optB88-vdW": -5.07, "RPBE": -3.25, "range": "2.79 eV, 57% of their mean size (0.97 eV without RPBE)", "signs": "agree"}, "clean": {"r²SCAN+rVV10": 0.1, "optB88-vdW": 0.03, "RPBE": 1.51}}, "rise_of_the_top_from_the_clean_face_eV": {"r²SCAN+rVV10": -6.14, "optB88-vdW": -5.1, "RPBE": -4.76, "signs": "agree"}, "rates": {"about": "By transition-state theory, at kT/h over the highest in free energy of the top and the two sides, with no tunnelling, diffusion or count of equivalent paths. Where two fragments meet, a constant is per site, and is to be multiplied by both coverages. The adsorbate's atoms vibrate harmonically on a rigid slab, with imaginary modes and those under 50 cm⁻¹ raised to that, which understates the entropy of what is loosely bound. They leave out the layer's own vibrations and the entropy of its arrangements. The products apart have no energy here, so no rise to them is counted.", "°C": [200, 300, 400], "forward": {"rev-vdW-DF2_zero_point_change_to_the_top_eV": -0.14, "rev-vdW-DF2_prefactor_over_the_top_at_300_°C_per_s": "1.2e+13", "log10_rate_constant_per_s": {"rev-vdW-DF2": [11.7, 12.0, 12.2], "r²SCAN+rVV10": [11.7, 12.0, 12.2], "optB88-vdW": [11.5, 11.8, 12.1], "RPBE": [11.9, 12.2, 12.3], "range": [0.4, 0.4, 0.2], "range_without_RPBE": [0.2, 0.2, 0.1]}}, "from_the_gas": {"about": "Of an ideal gas that is trapped at every collision, and then either leaves or takes this step, on 15 sites a nm².", "collisions_per_site_and_s_at_10_Pa": [4700.0, 4300.0, 3900.0], "log10_chance_per_collision": {"rev-vdW-DF2": [0.0, 0.0, 0.0], "r²SCAN+rVV10": [0.0, 0.0, 0.0], "optB88-vdW": [0.0, 0.0, 0.0], "RPBE": [0.0, 0.0, 0.0], "range": [0.0, 0.0, 0.0], "range_without_RPBE": [0.0, 0.0, 0.0]}}}, "in_rev-vdW-DF2": {"apart": {"Ta(CH3)3Cl2*": "Ta to 5 Ta; C to 2 Ta; H to 1 Ta (×2); C to 1 Ta; Cl to 2 Ta (×2)", "H*": "H to 2 Ta"}, "along_the_path": {"before": {"eV_against_the_top_on_the_structures_mesh": -0.25, "parting_C6–H9_Å": 1.16, "bonded": "Ta to 5 Ta; C to 1 Ta; H to 1 Ta (×2); C to 2 Ta; Cl to 2 Ta (×2)"}, "top": {"eV_against_the_top_on_the_structures_mesh": 0.0, "parting_C6–H9_Å": 1.54, "bonded": "Ta to 5 Ta; C to 1 Ta; H to 1 Ta (×2); C to 2 Ta; Cl to 2 Ta (×2)"}, "after": {"eV_against_the_top_on_the_structures_mesh": -1.02, "parting_C6–H9_Å": 2.76, "bonded": "Ta to 5 Ta; C to 1 Ta; H to 1 Ta; C to 2 Ta; H to 3 Ta; Cl to 2 Ta (×2)"}}, "at_the_top": {"bonds_to_the_slab_Å": {"Ta1–Ta(l)": [2.8, 2.89, 3.08, 3.09, 3.59], "C2–Ta(l)": [2.42], "H5–Ta(l)": [2.03], "C6–Ta(l)": [2.26, 2.33], "H9–Ta(l)": [1.88], "Cl14–Ta(l)": [2.53, 2.68], "Cl15–Ta(l)": [2.48, 2.54]}, "own_bonds_Å": {"Ta1–C2": 2.26, "C2–H5": 1.17, "Ta1–C6": 2.35, "Ta1–H7": 2.05, "Ta1–C10": 2.25, "Ta1–Cl14": 2.62}, "bader_charge_e": -1.94, "bader_charges_e": {"Ta1": 1.41, "C2": -0.54, "C6": -0.78, "C10": -0.41, "Cl14": -0.67, "Cl15": -0.67}, "work_function_eV": {"the_layer_alone": 4.11, "with_it": 4.13}, "wavenumbers_cm-1": "1031i 60 75 88 97 101 112 129 154 161 194 205 254 259 270 282 337 372 386 415 452 493 533 564 601 644 763 915 1025 1173 1247 1301 1358 1390 1403 1458 1612 2226 2611 2902 2905 2929 2965 2972 2983", "structure_Å": "Ta1 0.00 0.00 3.56; C2 1.82 -1.12 4.30; H3 2.38 -0.35 4.85; H4 1.44 -1.84 5.05; H5 2.72 -1.70 3.85; C6 0.89 2.17 3.62; H7 1.15 1.45 4.46; H8 0.54 3.03 4.22; H9 2.37 2.62 3.65; C10 -0.27 0.22 5.79; H11 -1.17 0.83 5.99; H12 0.56 0.70 6.33; H13 -0.43 -0.76 6.26; Cl14 -1.95 -1.69 4.03; Cl15 -2.42 1.93 3.85; Ta(l) 2.26 2.19 1.83; Ta(l) 0.57 0.11 0.52; Ta(l) 1.88 -1.90 2.01; Ta(l) -0.80 -2.17 1.83; Ta(l) -0.74 2.19 1.97; Ta(l) -3.55 -2.19 1.94; Ta(l) -3.93 2.20 1.90"}}, "notes": ["Ta(CH3)3Cl2* is bound differently on the clean face (Cl to 1 Al), so the two faces' values are of unlike states."], "doubts": ["Some of these results are doubtful; see the notes after them."], "notes_on_the_results": {"doubts": ["On PET-MAD 78 of 112 starts of Ta(CH3)3Cl2* broke up, so it may split as it lands. Its state is only the lowest that stayed whole."]}, "run_times": ["a search for a fragment's layers with the learned potential PET-MAD (114 atoms): 4,065 s on 16 vCPUs (AMD EPYC).", "anneals by molecular dynamics, and relaxations with a learned potential, and not DFT (109 atoms): 120 s on one shared H100.", "relaxations with a learned potential, and not DFT (109 atoms): 1 s on one shared H100.", "rev-vdW-DF2 relaxation of a slab in our DFT code, 2 runs (109 atoms): 182 to 478 s each on 16 vCPUs (AMD EPYC, Intel Xeon).", "rev-vdW-DF2 single point on a slab in our DFT code, with a search for lower electronic states, 3 runs (109 atoms): 85 to 1,186 s each on 16 vCPUs (AMD EPYC, Intel Xeon).", "a search for a fragment's poses with the learned potential PET-MAD (124 atoms): 2,154 s on 16 vCPUs (Intel Xeon).", "a search for a step's saddles with the learned potential PET-MAD (124 atoms): 818 s on 16 vCPUs (Intel Xeon).", "rev-vdW-DF2 search for a saddle and its ends in our DFT code, with the learned potential PET-MAD choosing the steps (124 atoms): 3,656 s on 16 vCPUs (Intel Xeon).", "r²SCAN+rVV10 single point on a slab in our DFT code, with a search for lower electronic states, 2 runs (109 to 124 atoms): 294 to 296 s each on 16 vCPUs (AMD EPYC).", "optB88-vdW single point on a slab in our DFT code, with a search for lower electronic states, 2 runs (109 to 124 atoms): 121 to 247 s each on 16 vCPUs (AMD EPYC, Intel Xeon).", "RPBE single point on a slab in our DFT code, with a search for lower electronic states, 2 runs (109 to 124 atoms): 114 to 179 s each on 16 vCPUs (AMD EPYC, Intel Xeon).", "a run of our DFT code that needed more memory (124 atoms): 359 s on 16 vCPUs (AMD EPYC).", "rev-vdW-DF2 single point on a slab in our DFT code, with a search for lower electronic states (124 atoms): 590 s on 32 vCPUs (Intel Xeon).", "rev-vdW-DF2 force constants of an adsorbate by finite differences in our DFT code, 3 runs (124 atoms): 1,673 to 3,549 s each on 16 vCPUs (Intel Xeon)."]}